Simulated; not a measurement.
{"formula": "Nb9Ni4Ge", "space_group": "I4/mcm", "property": "plasma frequency and Fermi velocity", "method": {"name": "r²SCAN", "program": "The DFT code and BoltzTraP2 26.3.1", "known_error": "In our tests on 28 metals, its plasma frequencies missed the measured ones by 13% in the median and were mostly too high, most of all in the magnets Fe and FeSn, at 1.7 and 2.6 times the measured."}, "notes": ["BoltzTraP2 interpolated the bands from 847 irreducible k-points. The sums over the Fermi surface are at 300 K, without spin–orbit coupling. The plasma frequency is Drude's, unscreened. All electrons are taken to have one mean free path λ, which isn't calculated. Correlations that make electrons heavier are left out."], "values": {"plasma_frequency_eV": 2.06, "rms_fermi_velocity_1e5_m_per_s": 1.59, "resistivity_times_mean_free_path_1e-16_ohm_m2": 20.9, "lowest_plasma_frequency_eV": 1.59, "highest_plasma_frequency_eV": 2.77, "resistivity_times_mean_free_path_along_best_axis_1e-16_ohm_m2": 13.1, "resistivity_times_mean_free_path_along_worst_axis_1e-16_ohm_m2": 29.8}, "structure": {"cell": {"a": 13.134, "c": 5.042}, "sites": [["Nb", "4b", 0, 0.5, 0.25], ["Nb", "16k", 0.0698, 0.2934, 0], ["Nb", "16k", 0.085, 0.8353, 0], ["Ni", "8e", 0.25, 0.25, 0.25], ["Ni", "8h", 0.1306, 0.6306, 0], ["Ge", "4a", 0, 0, 0.25]], "relaxed_in": "r²SCAN", "starting_structure": "a calculated one from the Materials Project"}, "ground_state": {"method": "r²SCAN", "program": "dft", "energy_above_hull_meV_per_atom": 20, "magnetic_order": "none"}, "notes_on_the_results": {"notes": ["The plasma frequency is 1.59 eV in the ab plane and 2.77 along c, with a root mean square of 2.06. On their own k-mesh, these sums have 0.99 states per eV and atom at the Fermi level.", "The resistivity times λ is 29.8 × 10⁻¹⁶ Ω m² in the ab plane and 13.1 along c, with a harmonic mean of 20.9."]}, "run_times": {"this_property": ["r²SCAN single point with band energies, 10 runs (28 atoms, 135 k-points): from 21 s (bands at 29 k-points) to 2.9 min (bands at 357 k-points) on 16 vCPUs, summing to 14 min.", "BoltzTraP2, band interpolation and Boltzmann transport, 5 runs (28 atoms): from 4 s (17 bands, 29 irreducible k-points) to 18 s (18 bands, 847 irreducible k-points) on 4 vCPUs (Intel Xeon), summing to 36 s.", "Together these used 3.9 vCPU-hours."]}}